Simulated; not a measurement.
{"formula": "In2Mo3O12", "space_group": "Pbcn", "property": "point defect", "of": {"defect": "In vacancy"}, "method": {"name": "r²SCAN supercell at one k-point, searched from several starting structures in PBEsol, corrected for its size, and set against HSE06's band edges", "program": "VASP 6.6.1, with our DFT code for the band edges and the permittivity, and pydefect 0.10.1 for the correction", "known_error": "This sort of defect wasn't checked systematically, but donors' levels deeper than 0.1 eV were 0.4 eV from measured ones on average, and anion vacancies' 0.6 eV; formation energies were 0.5 eV off for Schottky and Frenkel pairs, nearly all in halides, and a like calculation of neutral oxygen vacancies was 0.8 eV off."}, "notes": ["Charges from +3 to −3 were calculated, in a supercell of 68 atoms whose images lie 9.7 Å apart. There, at one mean-value k-point, away from Γ, VASP relaxed 67 defect structures with PBEsol, and then, with r²SCAN, the best at each charge that the defect held. A relaxation stops, often at its first step in the second functional, once it is predicted to gain under 4 meV more in the first or 8 meV in the second, and that gain is counted. One that runs out of steps may have up to 50 meV left. The size correction (after Kumagai and Oba) uses a static permittivity of 5.9 to 6.7 by axis.", "Only the nearest neighbours are listed, so longer bonds may be left out.", "The remaining notes are on the crystal's structure and ground state.", "In a wide-gap oxide of Ti, V, Nb, Ta, Mo or W, the gap in r²SCAN is typically 0 to 15% below the measured edge of absorption, by our tests."], "caution": "Some of these results are doubtful; see the notes after them.", "structure": {"cell": {"a": 13.344, "b": 9.674, "c": 9.767}, "sites": [["In", "8d", 0.1193, 0.2492, 0.0373], ["Mo", "4c", 0, 0.9751, 0.25], ["Mo", "8d", 0.1456, 0.3998, 0.3789], ["O", "8d", 0.028, 0.3271, 0.4162], ["O", "8d", 0.0564, 0.1285, 0.8763], ["O", "8d", 0.0926, 0.0811, 0.1754], ["O", "8d", 0.141, 0.4198, 0.9033], ["O", "8d", 0.1755, 0.3666, 0.206], ["O", "8d", 0.2363, 0.3264, 0.4879]], "relaxed_in": "r²SCAN", "starting_structure": "a calculated one from the Materials Cloud three-dimensional crystals database, as copied in the data set Massive Atomic Diversity"}, "values": {"stable_charges": null, "transition_levels": null, "formation_energy_with_fermi_level_at_valence_band_top_eV": null, "formation_energy_with_fermi_level_in_mid_gap_eV": null}, "ground_state": {"method": "r²SCAN", "program": "our DFT code", "energy_above_hull_meV_per_atom": 0, "magnetic_order": "none"}, "notes_on_the_results": {"notes": ["The band edges are HSE06's, by our DFT code, 5.5 eV apart. Aligned by the mean electrostatic potential, HSE06's valence-band top lies 0.73 eV below r²SCAN's, and its conduction-band bottom 0.34 eV above r²SCAN's, whose gap is 4.43 eV with the supercell's settings. Unless it is said below, a deep level stays put while those edges move, so its depth changes by that edge's shift.", "The defect's levels aren't settled, since at a charge of +2, +1 and 0 the whole cell rearranged. Started from the same rearrangement, the perfect supercell gains nothing that matters in PBEsol, so the rearrangement is the defect's own, and reaches too far for this cell.", "The study goes on without counting those runs of the defect, so none of the numbers below is settled. As the Fermi level rises through the gap, the defect's charge goes from +3 to 0, then −1, then −2, then −3. (+3/0) lies 1.07 eV above the valence-band top and 4.43 eV below the conduction-band bottom. It takes more than one electron at once (negative U), and there the charge +2 lies 0.76 eV higher and +1 lies 0.02 eV higher. (0/−1) lies 1.63 eV above the valence-band top and 3.87 eV below the conduction-band bottom. (−1/−2) isn't settled: it comes out 2.27 eV above the valence-band top and 3.23 eV below the conduction-band bottom, but would move towards the trapped hole's level by as much as that one is too deep. The crossing (−1/−3) doesn't depend on that, and lies 2.52 eV above the valence-band top. (−2/−3) lies 2.76 eV above the valence-band top and 2.74 eV below the conduction-band bottom: its hole traps itself on a single O (one with 1 Mo neighbour). That comes from the closed shell's own orbital, counted from the band edge, which avoids the self-interaction that spreads such a carrier. This level moves with that edge, so HSE06's shift is no part of its depth.", "At a charge of −3, its 6 nearest O (at first 2.12 to 2.15 Å away) move by 0.2 to 0.5 Å outwards. At a charge of −1, its 6 nearest O (at first 2.12 to 2.15 Å away) move by up to 0.3 Å outwards and 0.5 Å inwards, and two O have formed a bond of 1.41 Å. At a charge of 0, with one unpaired electron and 54% of the atoms' spin on one O, one O atom nearby moves 1.3 Å, and then has 1 O at 1.45 Å, while 4 other O atoms move 0.6 to 1.0 Å. At a charge of +3, one O atom nearby moves 1.3 Å, and then has 1 O at 1.45 Å, while 7 other O atoms move 0.7 to 1.1 Å, and 6 atoms have between them formed 3 O–O bonds of 1.41 to 1.45 Å. At a charge of −2 the defect has the trapped hole. 66% of its orbital is on one O, with 22% on another O nearby. The first O's bond to Mo, of 1.69 Å, lengthens by 0.13 Å.", "Formation energy, not settled: 5.60 eV with the Fermi level in mid-gap (4.00 eV at the valence-band top and −2.64 eV at the conduction-band bottom), under the conditions of growth that favour the defect most, with a chemical potential, counted from the element at 0 K, of −3.30 eV for In, in equilibrium with O₂ gas at 1000 K and 1 bar and solid MoO₃ from the Materials Project. Under the conditions that favour it least, it costs 1.92 eV more. Where the energy is below zero, the defect would form until it had moved the Fermi level.", "At a charge of −2 the defect can capture an electron from the conduction-band bottom, which frees 2.74 eV. Its luminescence isn't settled, since its levels aren't, so these numbers are only for information. The atoms then move, by 2.8 amu^½ Å in mass-weighted distance, and give 1.17 eV to phonons, so the emission peaks at 1.57 eV. Of that relaxation, 0.38 eV is the correction for the cell's size, mostly for the ions' polarisation beyond it. The motion and its forces are only those within the cell. By the forces that set off that motion, the phonons' mean energy is 83 meV, and so the Huang–Rhys factor is 14. That makes the band 0.73 eV wide at half its height in the cold, and 0.76 eV at 300 K. The two states' parabolas cross 0.53 eV up, which is the classical barrier to capture without light. Any error in HSE06's gap passes into these energies.", "At a charge of +2, +1, 0 and −1 at least one starting structure didn't settle, or rearranged the whole cell, and is left out. At a charge of −1 or above, the vacancy's holes can bond the anions around it in many ways. So further starting structures brought those anions together, or moved one towards the empty site. The most promising new structures, if any, were also relaxed in r²SCAN, and count where it finds them clearly lower. A still lower one isn't ruled out.", "These further numbers aren't settled. States at a charge of +2, +1 and 0 aren't counted, since the whole cell rearranged. If they are counted, then by r²SCAN's own states, at +3, +2, +1, 0, −1, −2 and −3, without the trapped one, (+2/+1) lies 1.36 eV above the valence-band top, (+1/−1) lies 2.50 eV above the valence-band top and the uncounted state at a charge of 0 misses being stable by 0.32 eV."]}, "run_times": {"this_property": ["Our DFT code, r²SCAN single point (68 atoms, 8 k-points): 14 s on 16 vCPUs (AMD EPYC).", "Our DFT code, HSE06 single point with band energies (68 atoms, 4 k-points, bands at 1 k-point): 4.7 min on 32 vCPUs (AMD EPYC).", "Our DFT code, r²SCAN single point with band energies (68 atoms, 3×3×3 k-mesh, bands at 4 k-points): 23 s on 16 vCPUs (AMD EPYC).", "Our DFT code, r²SCAN DFPT Γ-point phonons, permittivity and Born charges with their ground state (68 atoms, 8 k-points, further k-points of its own for the field's response): 5.7 min on 16 vCPUs (AMD EPYC).", "pydefect, finite-size charge corrections, 80 runs: 1 to 5 s each on 4 vCPUs, summing to 2.9 min.", "Its runs, timed or not, include those on the perfect crystal, and any on an element, but not those behind its hull of competing phases."]}}